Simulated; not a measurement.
{"formula": "MgIn2Te4", "space_group": "P-42m", "property": "piezoelectric response", "method": {"name": "r²SCAN+rVV10, from the Berry phases and stresses of strained cells, the Born charges and the vibrations at Γ, at 0 K, with the response to a field in r²SCAN", "program": "dft", "known_error": "In our tests of r²SCAN on three crystals like wurtzite, d₃₃ was 2 to 20% from the measured one, and a soft crystal's coefficients, or those whose electrons' and atoms' parts largely cancel, can be much further off."}, "notes": ["The coefficients are the independent ones of one domain, in Voigt's notation, with x along a and y in the plane of a and b. e is for a held strain, and d for a free crystal. Both change sign in the inverted crystal.", "The values leave out spin–orbit coupling.", "The remaining notes are on the crystal's structure and ground state.", "The gap in r²SCAN+rVV10 is typically 20 to 30% too narrow, by our tests.", "With spin–orbit coupling a gap in r²SCAN+rVV10 is usually too narrow, so it needn't be nearer the real one than the gap without."], "caution": "Some of these results are doubtful; see the notes after them.", "structure": {"cell": {"a": 6.244, "c": 6.311}, "sites": [["Mg", "1a", 0, 0, 0], ["In", "2f", 0.5, 0, 0.5], ["Te", "4n", 0.2717, 0.2717, 0.2261]], "relaxed_in": "r²SCAN+rVV10", "starting_structure": "a calculated one from the Alexandria database"}, "values": {"largest_longitudinal_e_C_per_m2": 0.19, "largest_longitudinal_d_pC_per_N": 4.5, "largest_shear_d_pC_per_N": 8.2, "size_of_hydrostatic_d_pC_per_N": 0.0, "largest_longitudinal_g_mV_m_per_N": 47.0, "largest_thickness_coupling_k2_percent": 0.7, "largest_shear_thickness_coupling_k2_percent": 1.5, "largest_clamped_film_e31f_C_per_m2": 0.2, "largest_harvesting_figure_GPa": 0.46, "e_C_per_m2": {"e14": 0.15, "e36": 0.2}, "d_pC_per_N": {"d14": 7.5, "d36": 8.2}, "elastic_constants_GPa": {"C11": 44.0, "C12": 28.7, "C13": 22.5, "C33": 37.8, "C44": 19.8, "C66": 24.6}}, "ground_state": {"method": "r²SCAN+rVV10", "program": "dft", "energy_above_hull_meV_per_atom": 0, "magnetic_order": "none"}, "notes_on_the_results": {"notes": ["The longitudinal e is largest in size along (x, y, z) = (0.58, 0.58, 0.58), at +0.19 C/m². Of that, −0.51 comes from the electrons with the atoms held, and +0.70 from the atoms' shifts.", "A plate's most nearly longitudinal thickness vibration has a coupling k² of up to 0.7%, with the plate's normal along (x, y, z) = (0.55, 0.55, 0.63). Along it, the static permittivity with the cell held is 10.5, and the stiffness against stretching is 58 GPa. A shear thickness vibration's k² is up to 1.5%, with the normal along (x, y, z) = (0.68, 0.00, 0.73). Its motion is along (x, y, z) = (0.00, 1.00, 0.00), with an e of 0.17 C/m² in size and a stiffness at zero field of 22.0 GPa. The static permittivity along that normal is 10.4.", "In a film that its substrate holds in the plane, the transverse coefficient e₃₁,f, which is the charge on its faces for a stretch in the plane, is up to 0.20 C/m² in size, with the film's normal along c. With that normal, e₃₁,f is −0.20 C/m² for a stretch along (x, y, z) = (0.71, −0.71, 0.00), against +0.20 for one across that. Of the −0.20, +0.36 comes from the electrons with the atoms held, and −0.56 from the atoms' shifts, to which the vibration at 179 cm⁻¹ (64% In and 33% Te, by kinetic energy) gives −0.45. The harvesting figure e₃₁,f²/ε is up to 0.46 GPa, with the normal along c, where the film's relative permittivity is 9.9.", "In size, the largest longitudinal d is 4.5 pC/N, along (x, y, z) = (0.58, 0.58, 0.58). The largest voltage coefficient g of a plate with electrodes on its faces, which is d over the free crystal's permittivity, both along its normal, is 47.0 mV m/N, along (x, y, z) = (0.57, 0.57, 0.59). The largest shear coefficient of any cut is 8.2 pC/N in size, with the field along c, and the shear in the plane normal to the field. The crystal isn't polar, so an equal pressure on all sides gives no polarisation.", "The electrons' and the atoms' parts largely cancel, so e and the figures that follow from it are rough."]}, "run_times": {"this_property": ["r²SCAN+rVV10 finite-difference Γ-point phonons with their ground state (7 atoms, 5×5×5 k-mesh): 84 s on 16 vCPUs (Intel Xeon).", "r²SCAN DFPT permittivity and Born charges with their ground state (7 atoms, 5×5×5 k-mesh, further k-points of its own for the field's response): 62 s on 16 vCPUs (Intel Xeon).", "r²SCAN+rVV10 single point with Berry-phase polarisation, 5 runs (7 atoms, 6×6×6 k-mesh): 12 to 53 s each on 4 vCPUs, summing to 3.2 min.", "Together these used 52 vCPU-minutes."]}}